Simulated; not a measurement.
{"formula": "MnRh6Ga", "space_group": "P4/mmm", "property": "orbital make-up of the electronic states", "method": {"name": "r²SCAN, with Löwdin's projections of the states", "program": "our DFT code", "known_error": "In our tests on 61 crystals, our DFT code and VASP agreed within 0.05 eV on a centre and 1 point on a share nine times in ten, but another choice of orbitals often changes a share by 10 to 60% of itself, and typically moves a centre by 0.1 eV, or by 0.3 for an early metal's d and 0.7 for a metal's p."}, "notes": ["Our DFT code projects the states on free atoms' orbitals, made orthogonal by Löwdin's method, and our own script averages over energy, so counts and shares are approximate.", "A shell's centre is the mean energy of the middle 80% of its filled states, over all its element's atoms, and its marks are the means around their 10% and 90% points. Its count includes its share of the bonds, so a formally empty shell has one too.", "Energies are from the Fermi level, and states are counted down to −12 eV, or −17 for Ga 4s and Ga 4p. A shell may have gaps between its marks, so its centre is a mean and needn't be a level. Weight in a distant band can pull a mark far out, and the centre too.", "Densities of states are of both spins, and are converged to about 5%, except beside narrow peaks and in dips. Those at the Fermi level are averaged over about 0.1 eV, so beside a steep edge they take in its tail.", "The rest of the states lies in shells that aren't named, such as most elements' outer s, or in no orbital, as between the atoms. Most metals' empty p shells aren't projected on, so their neighbours' counts and shares take in part of that weight.", "The remaining notes are on the crystal's structure and ground state.", "r²SCAN can give a metal moments that are too large, or that the real one lacks, and can choose the wrong order."], "structure": {"cell": {"a": 5.378, "c": 3.79}, "sites": [["Mn", "1a", 0, 0, 0], ["Rh", "2f", 0, 0.5, 0], ["Rh", "4k", 0.2495, 0.2495, 0.5], ["Ga", "1c", 0.5, 0.5, 0]], "relaxed_in": "r²SCAN", "starting_structure": "a calculated one from the Alexandria database"}, "values": {"filled_shells": {"Mn 3d": {"electrons_per_atom": 5.5, "centre_eV": -2.8, "lower_mark_eV": -4.9, "upper_mark_eV": -0.8}, "Rh 4d": {"electrons_per_atom": 8.3, "centre_eV": -2.75, "lower_mark_eV": -5.0, "upper_mark_eV": -0.6}, "Ga 4s": {"electrons_per_atom": 1.1, "centre_eV": -7.62, "lower_mark_eV": -8.8, "upper_mark_eV": -2.7}, "Ga 4p": {"electrons_per_atom": 2.2, "centre_eV": -4.02, "lower_mark_eV": -6.0, "upper_mark_eV": -1.4}}, "states_at_the_fermi_level_per_eV_per_atom": 0.77, "mean_states_per_eV_per_atom_in_ranges_from_the_fermi_level": {"−1.5 to 0 eV": 1.44, "−0.3 to 0 eV": 1.01, "0 to 0.3 eV": 0.73, "0 to 1.5 eV": 0.72}, "shares_at_the_fermi_level_percent": {"Rh 4d": 83, "Mn 3d": 7, "Ga 4p": 2, "Ga 4s": 1, "the rest": 8}, "states_at_the_fermi_level_per_eV_per_atom_of_its_element": {"Mn 3d": 0.4, "Rh 4d": 0.85, "Ga 4s": 0.055, "Ga 4p": 0.11}}, "ground_state": {"method": "r²SCAN", "program": "our DFT code", "energy_above_hull_meV_per_atom": 73, "magnetic_order": "antiferromagnetic"}, "notes_on_the_results": {"notes": ["Within 1.5 eV of the Fermi level the density of states, per eV and atom and averaged over about 0.1 eV, is highest (1.77) at −0.85 eV. Within 1.5 eV of the Fermi level it is lowest (0.22) at the upper end of that range."]}, "run_times": {"this_property": ["Our DFT code, r²SCAN single point with density of states (16 atoms, 225 k-points, 1,377-point k-mesh for the density of states, spin-polarised): 71 s on 16 vCPUs (Intel Xeon)."]}}